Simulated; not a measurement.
{"title": "Co-reactant's ligand exchange, on α-cristobalite SiO₂(101) with 4.9 single silanols per nm²: first InMe₂(dmp) binds at O–H and loses Me as CH₄; and in this step H₂O replaces the grafted group's Me with OH, releasing CH₄", "sort": "co-reactant's ligand exchange", "process": "Steps of this sort occur in a co-reactant's half-cycle of atomic layer deposition. These molecules and this surface are one of many combinations that were calculated for comparison, and need not be a working process.", "equation": "O–InMe(dmp)* + H₂O → O–In(OH)(dmp)* + CH₄", "notation": "A star marks what is bound to the surface. The atoms before a grafted atom count the surface's hydrogens that its ligands have taken, and it may be bonded to more. Me is methyl and dmp is 3-dimethylaminopropyl.", "surface": "α-cristobalite SiO₂(101) with 4.9 single silanols per nm², carrying the product of O–H* + InMe₂(dmp) → O–InMe(dmp)* + CH₄. Its In atom is bonded to one O of the face's own", "molecules": ["InMe₂(dmp), (3-dimethylaminopropyl)dimethylindium (DADI)", "H₂O, water", "CH₄, methane"], "series": [{"series": "on several surfaces: first InMe₂(dmp) binds at X–H and loses Me as CH₄; and in this step H₂O replaces the grafted group's Me with OH, releasing CH₄", "what_changes": "the surface", "here": "α-cristobalite SiO₂(101) with 4.9 single silanols per nm²"}, {"series": "on α-cristobalite SiO₂(101) with 4.9 single silanols per nm²: first a precursor of In binds at O–H and loses Me as CH₄; and in this step H₂O replaces the grafted group's Me with OH, releasing CH₄", "what_changes": "the rest of the precursor", "here": "InMe₂(dmp)"}, {"series": "on α-cristobalite SiO₂(101) with 4.9 single silanols per nm²: first InMe₂(dmp) binds at O–H and loses Me as CH₄; and in this step H₂O replaces the grafted group's L with OH, releasing HL", "what_changes": "which ligand L reacts", "here": "Me"}, {"series": "on α-cristobalite SiO₂(101) with 4.9 single silanols per nm²: first InMe₂(dmp) binds at O–H and loses Me as CH₄; and in this step HY replaces the grafted group's Me with Y, releasing CH₄", "what_changes": "the molecule HY", "here": "H₂O"}, {"series": "on α-cristobalite SiO₂(101) with 4.9 single silanols per nm²: first InMe₂(dmp) binds at O–H and loses Me as CH₄; and in this step H₂O replaces the grafted group's Me with OH, releasing CH₄, with or without a helper, whose own adsorption counts in energies from the gas", "what_changes": "the helping molecule", "here": "none"}], "method": {"slab": "The slab was cut from the bulk crystal, with two sheets of tetrahedra. Its lowest layers are held at the bulk's places, and their cut bonds are capped with H. Its top was annealed with the learned potential PET-MAD-S 1.6, and r²SCAN+rVV10 then chose among several forms. The cell has r²SCAN+rVV10's own lattice constants. For this record DFT relaxed all but the 40 held atoms of the slab's 134 (InSi₃₂C₆H₃₀NO₆₄), in a periodic cell of 12.86 by 12.86 Å at 99° (1.63 nm²) that is 25 Å high. Any DFT that went into making the slab beforehand, as for its lattice constants, was done in our DFT code, another plane-wave PAW code.", "dft": "Plane-wave PAW DFT in VASP 6.6.1, with a cutoff of 500 eV, the Γ point alone, Gaussian smearing of 0.01 eV and a dipole correction. Each gas is one molecule in a box, at the same cutoff. The PAW datasets are VASP's C_GW_new, H_GW, In_d, N_GW_new, O_GW_new and Si, whose projectors are applied in real space on slabs. Structures were converged on r²SCAN+rVV10's own forces, to 0.03 eV/Å unless a doubt says otherwise, by our optimiser, in which a learned potential only chooses the next point. Each energy is then a single point from a fresh start, with its total moment held at a whole number. Where a closed shell on a slab had orbitals that polarise easily, or a narrow gap, a start with opposed moments was tried too, and a triplet if that won, if the gap was narrow or, in r²SCAN+rVV10, if one atom had filled and empty levels close together. A molecule with a small gap was tried at other total moments. Other methods began from r²SCAN+rVV10's moments, and on a slab kept an open shell's total. The lowest state is given, and that search can miss a lower one. The values in HSE06-D3(BJ), rev-vdW-DF2 and RPBE are such single points on r²SCAN+rVV10's structures, and not those methods' own minima or saddles. RPBE has no dispersion term, so can put a state that dispersion binds, as it does a large adsorbed molecule, far too high. Short launches in RPBE start each run, seed its spins, and print the charges of r²SCAN+rVV10's orbitals, which they then hold still. Their energies and forces, of which VASP can warn, aren't used.", "search": "Paths were searched with the potential PET-MAD (PET-MAD-S 1.6, learned from r²SCAN without spin), with D3(BJ) added. From 3 choices of reacting atoms it relaxed 195 poses with the bonds half made, tried to climb from 32 of them to saddles, and drove the bonds from 20 other starts, and found 47 paths, repeats included. The choices were of these sorts: at the grafted In, with the molecule's hydrogen going straight to the Me; at the grafted In, with the molecule's proton passed on by an OH bonded to one Si. A second learned potential made 152 further searches for saddles and relaxed 200 poses of the adsorbed gas. The path that is given began as the second potential's proposal. 10 of the lowest paths were then tried in DFT. The record gives one that runs downhill from the gas if there is one, and otherwise the lowest, preferring those without side reactions. Each saddle has a negative curvature in DFT, and was followed down on both sides. A lower path, or another reaction altogether, may exist. Any barrier between the gas and the path's start wasn't searched for in DFT.", "zero_point_terms": "They are harmonic, from the vibrations of 16 atoms at and around the reacting bonds, with all the others held. Each is for r²SCAN+rVV10's own states, and needn't suit a method whose value is between others. DFT's are from central differences of 0.03 Å, which soften the turning of an X–H, so that a free H₂'s or HF's reads up to about 200i cm⁻¹. "}, "known_errors": ["This sort of step missed our check against measurements. Against 4 measured apparent activation energies, of silanes with silica's OH and of water with Al–CH₃, with zero-point terms added, r²SCAN+rVV10 was off by 0.27 eV on average (31% of their mean size), and too low in 2. On the same structures the error was 0.26 eV (30%) in HSE06-D3(BJ), 0.28 eV (33%) in rev-vdW-DF2, 0.48 eV (56%) in RPBE. Of 5 differences over 0.3 eV between those cases, r²SCAN+rVV10 had the right sign in 3, and was off by 0.45 eV (55%) on average. One reference was measured in supercritical CO₂, and one is our slope through two measured rates. No barrier of a metal precursor, or on a nitride, was checked. As a rough test of energies, one molecule's ligand exchanges in r²SCAN+rVV10 released this share of a whole cycle's measured heat, which includes the film's condensation: 72% for Al₂O₃. These checks, and any counts of repeated searches, are from calculations in our DFT code, another code. On our DFT code's structures for 81 cases, VASP's barriers and energies differed from that code's by a mean 0.016 eV in r²SCAN+rVV10 (1.4% of their mean size), by 0.009 eV or less in HSE06-D3(BJ) and RPBE (under 1%), and by 0.031 eV in rev-vdW-DF2 (3%). In the 38 quickest of 64 cases that were repeated whole, r²SCAN+rVV10's values differed by a median 0.013 eV (1%). But three of those searches ended with another path or site, and had values up to fourfold, or 1.5 eV, apart.", "In 97 random steps of this kind, searched with one potential, a second search with twice the tries found a path more than 0.1 eV lower, or one with no barrier, in 16, where barriers averaged 0.9 eV. Three slower ones hadn't ended, and neither search can find a mechanism that wasn't among its routes.", "In our DFT code, a finer k-mesh moved barriers and reaction energies by under 0.01 eV on average (under 1%), and by 0.17 eV at most.", "Energies are electronic ones, extrapolated to no smearing, with no zero-point, thermal or entropy terms and no spin–orbit coupling. They hold for this slab and coverage, and the slab's size wasn't varied for this case."], "reacting_bonds": {"site_and_mechanism": "at the grafted In, with the molecule's proton passed on by an OH bonded to one Si", "bonds_to_form": ["In112–O135", "H136–O104", "H108–C113"], "bonds_to_break": ["O135–H136", "O104–H108", "In112–C113"]}, "outcome": "One saddle was found on the path.", "values": [{"quantity": "barrier", "definition": "The energy of the saddle less that of the adsorbed complex. The path itself starts 0.18 eV above the latter, and no barrier between those two was calculated.", "eV": {"r²SCAN+rVV10": 1.25, "HSE06-D3(BJ)": 1.39, "rev-vdW-DF2": 1.23, "RPBE": 1.27}, "agreement": "The slab's 3 methods with dispersion span 0.16 eV, or 13% of r²SCAN+rVV10's value.", "zero_point_term_to_add_eV": {"r²SCAN+rVV10": -0.14}}, {"quantity": "saddle's energy from the gas", "definition": "The energy of the saddle less that of the reactants apart. It's negative where the saddle lies below the gas's level.", "eV": {"r²SCAN+rVV10": 0.5, "HSE06-D3(BJ)": 0.67, "rev-vdW-DF2": 0.57, "RPBE": 0.93}, "agreement": "The slab's 3 methods with dispersion agree on the sign, and span 0.17 eV, or 34% of r²SCAN+rVV10's value. RPBE, without dispersion, has the same sign as r²SCAN+rVV10.", "zero_point_term_to_add_eV": {"r²SCAN+rVV10": -0.01}}, {"quantity": "reverse barrier", "definition": "The energy of the saddle less that of the path's end.", "eV": {"r²SCAN+rVV10": 1.42, "HSE06-D3(BJ)": 1.52, "rev-vdW-DF2": 1.43, "RPBE": 1.74}, "agreement": "The slab's 3 methods with dispersion span 0.10 eV, or 7% of r²SCAN+rVV10's value.", "zero_point_term_to_add_eV": {"r²SCAN+rVV10": -0.08}}, {"quantity": "adsorption energy", "definition": "The energy of the adsorbed complex less that of the reactants apart. It's negative where the gas binds, before it reacts. Only places near the reacting sites were searched.", "eV": {"r²SCAN+rVV10": -0.75, "HSE06-D3(BJ)": -0.72, "rev-vdW-DF2": -0.66, "RPBE": -0.34}, "agreement": "The slab's 3 methods with dispersion agree on the sign, and span 0.09 eV, or 12% of r²SCAN+rVV10's value. RPBE, without dispersion, has the same sign as r²SCAN+rVV10.", "zero_point_term_to_add_eV": {"r²SCAN+rVV10": 0.12}}, {"quantity": "reaction energy", "definition": "The energy of the products apart less that of the reactants apart. It's negative where the step releases energy. The surface after was relaxed from this path's end, and may not be in its lowest form.", "eV": {"r²SCAN+rVV10": -0.75, "HSE06-D3(BJ)": -0.66, "rev-vdW-DF2": -0.69, "RPBE": -0.9}, "agreement": "The slab's 3 methods with dispersion agree on the sign, and span 0.09 eV, or 12% of r²SCAN+rVV10's value. RPBE, without dispersion, has the same sign as r²SCAN+rVV10.", "zero_point_term_to_add_eV": {"r²SCAN+rVV10": 0.05}}, {"quantity": "reaction energy to the lowest product found", "definition": "The same equation's energy, to the lowest product of a separate search over sites and conformers, which a learned potential proposed and DFT relaxed. No path to that product was calculated. This case's series take this value. Its route or site, before it relaxed: at the grafted In, with the molecule's proton passed on by an OH bonded to one Si. In it O105 is bonded to H136 and Si82; In112 is bonded to O98, O135, C117, N120 and O104; O135 is bonded to H137 and In112; H136 is bonded to O105.", "eV": {"r²SCAN+rVV10": -0.99, "HSE06-D3(BJ)": -0.87, "rev-vdW-DF2": -0.89, "RPBE": -1.14}, "agreement": "The slab's 3 methods with dispersion agree on the sign, and span 0.12 eV, or 12% of r²SCAN+rVV10's value. RPBE, without dispersion, has the same sign as r²SCAN+rVV10."}, {"quantity": "reaction energy before anything leaves", "definition": "The energy of the path's end less that of the reactants apart.", "eV": {"r²SCAN+rVV10": -0.92, "HSE06-D3(BJ)": -0.85, "rev-vdW-DF2": -0.86, "RPBE": -0.81}, "agreement": "The slab's 3 methods with dispersion agree on the sign, and span 0.07 eV, or 8% of r²SCAN+rVV10's value. RPBE, without dispersion, has the same sign as r²SCAN+rVV10.", "zero_point_term_to_add_eV": {"r²SCAN+rVV10": 0.07}}, {"quantity": "desorption energy of what leaves", "definition": "The energy of the products apart less that of the path's end. It includes the surface's relaxation afterwards, and no barrier to it was searched for.", "eV": {"r²SCAN+rVV10": 0.17, "HSE06-D3(BJ)": 0.19, "rev-vdW-DF2": 0.17, "RPBE": -0.09}, "agreement": "The slab's 3 methods with dispersion agree on the sign, and span 0.02 eV, or 12% of r²SCAN+rVV10's value. RPBE, without dispersion, has the opposite sign to r²SCAN+rVV10.", "zero_point_term_to_add_eV": {"r²SCAN+rVV10": -0.02}}], "rate_constants": {"about": "log₁₀ of rates in s⁻¹ over one saddle at one site, by harmonic transition-state theory. Each takes its method's energies, and r²SCAN+rVV10's quantum vibrations of the atoms that the zero-point terms cover, with those under 50 cm⁻¹ raised to that. The spread is that of the methods with dispersion. It isn't the whole error, since tunnelling, other paths, anharmonic motion and the other atoms' entropy are left out. None is given where a barrier is too low for the theory, or from a molecule that the method binds by under 3kT. They haven't been checked against measurements, and aren't rates of growth or etching.", "tables": [{"of": "From the gas over the saddle. It's for a free site and an ideal gas at 1 Torr, and holds while adsorbed molecules mostly desorb again. None is given where they would mostly fill the site.", "rates": [{"celsius": 100, "log10_per_second": {"r²SCAN+rVV10": -4.9, "HSE06-D3(BJ)": -7.2, "rev-vdW-DF2": -5.9, "RPBE": -10.8}, "spread_in_decades": 2.3}, {"celsius": 200, "log10_per_second": {"r²SCAN+rVV10": -3.6, "HSE06-D3(BJ)": -5.4, "rev-vdW-DF2": -4.5, "RPBE": -8.3}, "spread_in_decades": 1.8}, {"celsius": 300, "log10_per_second": {"r²SCAN+rVV10": -2.8, "HSE06-D3(BJ)": -4.3, "rev-vdW-DF2": -3.5, "RPBE": -6.6}, "spread_in_decades": 1.5}, {"celsius": 400, "log10_per_second": {"r²SCAN+rVV10": -2.2, "HSE06-D3(BJ)": -3.5, "rev-vdW-DF2": -2.8, "RPBE": -5.5}, "spread_in_decades": 1.3}]}, {"of": "From the adsorbed complex over the saddle. The molecule can desorb instead, so this doesn't rank gases by how readily they react.", "rates": [{"celsius": 100, "log10_per_second": {"r²SCAN+rVV10": -2.9, "HSE06-D3(BJ)": -4.8, "rev-vdW-DF2": -2.7, "RPBE": -3.2}, "spread_in_decades": 2.1}, {"celsius": 200, "log10_per_second": {"r²SCAN+rVV10": 0.3, "HSE06-D3(BJ)": -1.2, "rev-vdW-DF2": 0.5, "RPBE": 0.0}, "spread_in_decades": 1.7}, {"celsius": 300, "log10_per_second": {"r²SCAN+rVV10": 2.3, "HSE06-D3(BJ)": 1.1, "rev-vdW-DF2": 2.5, "RPBE": 2.1}, "spread_in_decades": 1.4}, {"celsius": 400, "log10_per_second": {"r²SCAN+rVV10": 3.8, "HSE06-D3(BJ)": 2.7, "rev-vdW-DF2": 3.9, "RPBE": 3.6}, "spread_in_decades": 1.2}]}, {"of": "Backwards from the path's end over the saddle. The molecule can desorb instead, so this doesn't rank gases by how readily they react.", "rates": [{"celsius": 100, "log10_per_second": {"r²SCAN+rVV10": -7.4, "HSE06-D3(BJ)": -8.9, "rev-vdW-DF2": -7.7, "RPBE": null}, "spread_in_decades": 1.5}, {"celsius": 200, "log10_per_second": {"r²SCAN+rVV10": -3.8, "HSE06-D3(BJ)": -4.9, "rev-vdW-DF2": -4.0, "RPBE": null}, "spread_in_decades": 1.1}, {"celsius": 300, "log10_per_second": {"r²SCAN+rVV10": -1.4, "HSE06-D3(BJ)": -2.3, "rev-vdW-DF2": -1.5, "RPBE": null}, "spread_in_decades": 0.9}, {"celsius": 400, "log10_per_second": {"r²SCAN+rVV10": null, "HSE06-D3(BJ)": -0.4, "rev-vdW-DF2": null, "RPBE": null}}]}]}, "notes": ["HSE06-D3(BJ)'s exact exchange is on VASP's coarser grid (PRECFOCK = Fast). "], "states": {"about": "All of these are r²SCAN+rVV10's, unless a key names another method. An atom's number is its place in the cell, and a bonded neighbour is any atom within about 1.3 times the sum of the covalent radii, which at a saddle can be a mere contact. Energies count from the surface before the step, with any arriving gas far away. An imaginary wavenumber is from DFT's curvature along a direction that the optimiser's model gave, so its size is roughly a lower limit. Stiff vibrations are the harmonic ones above 1300 cm⁻¹, of the atoms around the reacting bonds alone. A slab's gap and edges are those of the whole thin slab at its k-points, surface states and underside included, so they aren't the material's own. Where a molecule has no bound empty level, its LUMO is a state of its box. The dipole is the whole cell's, and is positive where its positive end is on top. Bader's charges are from VASP's smooth valence density, in basins that critic2 found, and in tests lay up to 0.23 e from those of our DFT code (about 6% of Si's, and 10% of H's). ", "in_order": [{"state": "the surface before the step", "is": "a minimum", "lengths_Å": {"H108–C113": 4.17, "O104–H108": 0.97, "In112–C113": 2.14}, "bonded_neighbours_Å": {"O104": "H108 0.97, Si81 1.64", "H108": "O104 0.97", "In112": "O98 2.13, C113 2.14, C117 2.17, N120 2.41", "C113": "H116 1.09, H114 1.09, H115 1.09, In112 2.14"}, "bader_charges_e": {"O104": -1.48, "H108": 0.68, "In112": 1.39, "C113": -0.35}, "gap_eV": {"r²SCAN+rVV10": 4.76, "HSE06-D3(BJ)": 5.44}, "band_edges_from_the_vacuum_eV": {"r²SCAN+rVV10": {"highest_filled": -5.78, "lowest_empty": -1.01}, "HSE06-D3(BJ)": {"highest_filled": -6.3, "lowest_empty": -0.86}}, "dipole_e_Å": 0.52}, {"state": "the arriving gas", "is": "a molecule of H₂O", "lengths_Å": {"O135–H136": 0.96}, "stiff_vibrations_per_cm": [1629, 3778, 3882], "bonded_neighbours_Å": {"O135": "H136 0.96, H137 0.96", "H136": "O135 0.96"}, "bader_charges_e": {"O135": -1.25, "H136": 0.62}, "homo_lumo_gap_eV": {"r²SCAN+rVV10": 7.19, "HSE06-D3(BJ)": 7.95}}, {"state": "the adsorbed complex", "is": "a minimum off the path, the lowest that was found with the gas whole, which may lie at another site", "energy_eV": -0.75, "lengths_Å": {"O135–H136": 0.98, "O135–H108": 1.64, "H136–O97": 1.79}, "bonded_neighbours_Å": {"O97": "H101 0.97, Si73 1.64", "H108": "O104 1.00", "O135": "H137 0.97, H136 0.98", "H136": "O135 0.98"}, "bader_charges_e": {"O97": -1.47, "H108": 0.69, "O135": -1.34, "H136": 0.69, "sum over the atoms from the gas": 0.02}, "gap_eV": {"r²SCAN+rVV10": 4.89, "HSE06-D3(BJ)": 5.57}, "dipole_e_Å": 0.51}, {"state": "the path's start", "is": "a minimum", "energy_eV": -0.57, "lengths_Å": {"In112–O135": 2.39, "H136–O104": 1.73, "H108–C113": 3.87, "O135–H136": 0.98, "O104–H108": 0.96, "In112–C113": 2.15}}, {"state": "the saddle", "is": "a saddle", "energy_eV": 0.5, "lengths_Å": {"In112–O135": 2.28, "H136–O104": 1.54, "H108–C113": 1.35, "O135–H136": 1.01, "O104–H108": 1.31, "In112–C113": 2.37}, "angles_deg": {"H136–O135–In112": 99, "C113–In112–O135": 84, "O135–H136–O104": 154, "H108–O104–H136": 83, "O104–H108–C113": 166, "In112–C113–H108": 73}, "imaginary_wavenumber_per_cm": 1151, "bonded_neighbours_Å": {"O104": "Si81 1.59", "H108": "C113 1.35", "In112": "O98 2.08, O135 2.28, C117 2.17, C113 2.37, N120 2.50", "C113": "H115 1.09, H114 1.10, H116 1.10, H108 1.35, In112 2.37", "O135": "H137 0.98, H136 1.01, In112 2.28", "H136": "O135 1.01"}, "bader_charges_e": {"O104": -1.49, "H108": 0.44, "In112": 1.6, "C113": -0.35, "O135": -1.38, "H136": 0.7}, "gap_eV": {"r²SCAN+rVV10": 4.76, "HSE06-D3(BJ)": 5.51}, "dipole_e_Å": 0.73}, {"state": "the path's end", "is": "a minimum", "energy_eV": -0.92, "lengths_Å": {"In112–O135": 2.02, "H136–O104": 1.0, "H108–C113": 1.09, "O135–H136": 1.62, "O104–H108": 3.68, "In112–C113": 5.99}, "bonded_neighbours_Å": {"O104": "H136 1.00, Si81 1.59", "H108": "C113 1.09", "In112": "O135 2.02, O98 2.10, C117 2.16, N120 2.33", "C113": "H115 1.09, H108 1.09, H114 1.09, H116 1.09", "O135": "H137 0.97, In112 2.02", "H136": "O104 1.00"}, "bader_charges_e": {"O104": -1.53, "H108": 0.04, "In112": 1.57, "C113": 0.0, "O135": -1.28, "H136": 0.7}, "gap_eV": {"r²SCAN+rVV10": 5.07, "HSE06-D3(BJ)": 5.87}, "dipole_e_Å": 0.73}, {"state": "the surface after the step", "is": "a minimum", "lengths_Å": {"In112–O135": 2.02, "H136–O104": 1.0, "O135–H136": 1.62}, "stiff_vibrations_per_cm": [1448, 3034, 3040, 3129, 3640], "bonded_neighbours_Å": {"O104": "H136 1.00, Si81 1.59", "In112": "O135 2.02, O98 2.10, C117 2.16, N120 2.33", "O135": "H137 0.97, In112 2.02", "H136": "O104 1.00"}, "bader_charges_e": {"O104": -1.53, "In112": 1.57, "O135": -1.28, "H136": 0.71}, "gap_eV": {"r²SCAN+rVV10": 5.07, "HSE06-D3(BJ)": 5.87}, "band_edges_from_the_vacuum_eV": {"r²SCAN+rVV10": {"highest_filled": -6.11, "lowest_empty": -1.04}, "HSE06-D3(BJ)": {"highest_filled": -6.68, "lowest_empty": -0.81}}, "dipole_e_Å": 0.75}, {"state": "the leaving gas", "is": "a molecule of CH₄", "lengths_Å": {"H108–C113": 1.09}, "bonded_neighbours_Å": {"H108": "C113 1.09", "C113": "H116 1.09, H115 1.09, H114 1.09, H108 1.09"}, "bader_charges_e": {"H108": -0.02, "C113": 0.02}, "homo_lumo_gap_eV": {"r²SCAN+rVV10": 9.69, "HSE06-D3(BJ)": 10.15}}]}, "structures": {"about": "Positions in Å of the reacting groups and the atoms that hold them, with the vacuum along +z. The slab is periodic in its plane, so two bonded atoms may be printed a cell apart. The minima and saddles are r²SCAN+rVV10's.", "the path's start": "Si81 5.08 12.36 12.77; O98 1.23 11.39 13.89; O104 5.00 11.74 14.28; H108 5.56 12.17 14.93; In112 1.41 10.60 15.89; C113 2.23 12.33 16.88; H114 3.15 12.62 16.37; H115 1.53 13.17 16.81; H116 2.46 12.15 17.93; C117 0.60 8.59 15.93; N120 -0.97 11.06 16.49; O135 3.61 9.76 15.50; H136 4.12 10.47 15.04; H137 3.85 8.96 15.01", "the saddle": "Si81 5.00 12.36 12.88; O98 1.37 11.45 13.78; O104 4.73 11.81 14.34; H108 3.81 12.14 15.21; In112 2.06 10.59 15.55; C113 3.12 12.58 16.29; H114 4.04 13.16 16.45; H115 2.32 13.30 16.10; H116 2.96 12.12 17.27; C117 1.18 8.69 16.12; N120 -0.04 11.39 16.64; O135 4.16 9.72 15.58; H136 4.64 10.44 15.05; H137 4.35 8.90 15.07", "the path's end": "Si81 5.07 12.29 12.86; O98 1.22 11.33 13.79; O104 5.01 11.72 14.35; H108 4.91 15.38 14.68; In112 1.51 9.81 15.21; C113 4.35 15.07 15.56; H114 4.87 15.40 16.46; H115 3.35 15.52 15.53; H116 4.27 13.98 15.56; C117 -0.21 8.57 15.61; N120 0.73 11.09 16.99; O135 3.52 9.89 15.46; H136 4.37 11.05 14.71; H137 3.96 9.12 15.07"}, "run_times": ["search for the lowest product with the learned potential PET-MAD and D3(BJ), 2 runs (137 to 139 atoms): 381 to 899 s each on 16 vCPUs (AMD EPYC, Intel Xeon).", "first guesses at the step's saddles with the learned potential PET-MAD and D3(BJ), 2 runs (137 to 139 atoms): 643 to 813 s each on 16 vCPUs (AMD EPYC).", "relaxations with a learned potential, and not DFT, 3 runs (132 to 137 atoms): 46 to 65 s each on one shared H100.", "checks of the proposed structures with the learned potential PET-MAD and D3(BJ), 3 runs (137 to 139 atoms): 42 to 487 s each on 8 vCPUs (AMD EPYC, Intel Xeon).", "r²SCAN+rVV10 relaxation in VASP, with the learned potential PET-MAD choosing the steps (112 atoms): 765 s on 16 vCPUs (AMD EPYC).", "r²SCAN+rVV10 single point in VASP, after a rough start in RPBE, 20 runs (112 to 137 atoms): 272 to 399 s each on 32 vCPUs (AMD EPYC, Intel Xeon).", "r²SCAN+rVV10 relaxation of a molecule in VASP, with the learned potential PET-MAD choosing the steps, 4 runs (3 to 27 atoms): 92 to 594 s each on 8 vCPUs (AMD EPYC, Intel Xeon).", "r²SCAN+rVV10 single point of a molecule in VASP, after a rough start in RPBE, 4 runs (3 to 27 atoms): 86 to 285 s each on 8 vCPUs (AMD EPYC, Intel Xeon).", "r²SCAN+rVV10 relaxation in VASP, with the learned potential PET-MAD choosing the steps, 16 runs (132 to 137 atoms): 380 to 1,784 s each on 32 vCPUs (AMD EPYC, Intel Xeon).", "search for the step's paths with the learned potential PET-MAD and D3(BJ) (137 atoms): 5,890 s on 16 vCPUs (AMD EPYC).", "searches for saddles and their ends with a learned potential, and not DFT, 3 runs (137 atoms): 16 to 298 s each on one shared H100.", "turning groups about their bonds, with no energies: 3 s on 4 vCPUs (AMD EPYC).", "r²SCAN+rVV10 search for saddles and their ends in VASP, with the learned potential PET-MAD choosing the steps (137 atoms): 11,615 s on 32 vCPUs (AMD EPYC).", "rev-vdW-DF2 single point in VASP, after a rough start in RPBE, 6 runs (132 to 137 atoms): 200 to 615 s each on 16 vCPUs (AMD EPYC, Intel Xeon).", "RPBE single point in VASP, after a rough start in RPBE, 6 runs (132 to 137 atoms): 136 to 278 s each on 16 vCPUs (AMD EPYC, Intel Xeon).", "HSE06-D3(BJ) single point in VASP, after a rough start in RPBE, 6 runs (132 to 137 atoms): 560 to 1,280 s each on 32 vCPUs (AMD EPYC, Intel Xeon).", "rev-vdW-DF2 single point of a molecule in VASP, after a rough start in RPBE, 2 runs (3 to 5 atoms): 31 to 39 s each on 8 vCPUs (AMD EPYC).", "RPBE single point of a molecule in VASP, after a rough start in RPBE, 2 runs (3 to 5 atoms): 17 to 21 s each on 8 vCPUs (AMD EPYC).", "HSE06-D3(BJ) single point of a molecule in VASP, after a rough start in RPBE, 2 runs (3 to 5 atoms): 25 s each on 8 vCPUs (AMD EPYC).", "r²SCAN+rVV10 force constants by finite differences in VASP, 5 runs (132 to 137 atoms): 6,625 to 10,449 s each on 32 vCPUs (AMD EPYC).", "r²SCAN+rVV10 force constants by finite differences in VASP, 2 runs (3 to 5 atoms): 363 to 523 s each on 8 vCPUs (AMD EPYC)."]}